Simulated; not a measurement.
{"formula": "CoCl2", "space_group": "R-3m", "property": "a magnetic insulator's quasiparticle gap, and each spin's band edges", "method": {"name": "spin-polarised G₀W₀, starting from the crystal as relaxed in r²SCAN+U+rVV10 (U = 2.3 eV on Co)", "program": "VASP 6.6.1; our DFT code", "settings": {"start": "r²SCAN+U"}, "as_run": ["The shifts are those of like states in self-consistent r²SCAN+U, at the edges' k-points and others near them in energy. That run has a U of 4 eV, starts from the collinear filling of the d orbitals, and tries no other."], "by_quantity": ["band gap, least direct gap: G₀W₀ from r²SCAN+U", "band gap: G₀W₀ from r²SCAN+U with spin–orbit coupling"], "spin_orbit_shift_from": {"band gap": "r²SCAN+U"}, "in_general": "One step of many-body perturbation theory corrects each spin's band edges, in the ground state's magnetic order. Multiplets and phonons are left out, as is spin–orbit coupling unless named. Against 15 magnets' measured, mostly optical gaps, G₀W₀ from r²SCAN missed by 0.35 eV on average. From HSE06 it was near for Mn²⁺, and otherwise 0.8–1.8 eV too wide. In one more, nearly gapless in r²SCAN, both were far too narrow. VASP calculates every self-energy. Our own scripts extrapolate its results in mesh and basis, carry the basis's effect from state to state by a fit, interpolate between k-points, and add spin–orbit shifts from r²SCAN+U, or else PBEsol+U.", "caveats": ["In tests on several magnets, a second GW code with other pseudopotentials gave gaps up to 0.6 eV wider or narrower, which the stated numerical error doesn't cover."]}, "caution": "Some of these results are doubtful; see the notes after them.", "structure": {"cell": {"a": 3.555, "c": 17.177}, "sites": [["Co", "3a", 0, 0, 0], ["Cl", "6c", 0, 0, 0.2559]], "relaxed_in": "r²SCAN+U+rVV10 (U = 2.3 eV on Co)", "starting_structure": "a measured one from the Crystallography Open Database"}, "values": {"band_gap_by_G₀W₀_from_r²SCAN+U_in_eV": 4.94, "least_direct_gap_within_one_spin_by_G₀W₀_from_r²SCAN+U_in_eV": 5.0, "splitting_of_the_conduction_edge_between_the_spins_by_G₀W₀_from_r²SCAN+U_in_eV": 0, "splitting_of_the_valence_edge_between_the_spins_by_G₀W₀_from_r²SCAN+U_in_eV": 0, "edges_in_opposite_spins_by_G₀W₀_from_r²SCAN+U": false, "band_gap_of_the_r²SCAN+U_run_from_which_G₀W₀_starts_in_eV": 3.24, "margin_from_the_conduction_edge_up_to_the_lowest_empty_d_level_by_G₀W₀_from_r²SCAN+U_in_eV": 0, "band_gap_by_G₀W₀_from_r²SCAN+U_with_spin–orbit_coupling_in_eV": 4.94, "splitting_of_the_conduction_edge_between_the_spins_by_G₀W₀_from_r²SCAN+U_with_spin–orbit_coupling_in_eV": 0, "margin_from_the_conduction_edge_up_to_the_lowest_empty_d_level_by_G₀W₀_from_r²SCAN+U_with_spin–orbit_coupling_in_eV": 0}, "notes_on_the_results": {"notes": ["G₀W₀ from r²SCAN+U, by VASP, on its structure and magnetic order from r²SCAN+U+rVV10, with the screening's full dependence on frequency and without spin–orbit coupling or phonons. The start has a U of 2.3 eV on Co, on which the result depends. G₀W₀'s self-energy takes that term's place.", "Band gap by G₀W₀: 4.94 eV, indirect. The least direct gap is 5.00 eV. That is in the zone of the magnetic cell, which is twice as large as the crystal's primitive cell and folds its bands. In r²SCAN+U+rVV10 the valence-band top lies elsewhere.", "By their charge within the atoms' spheres, the states at the top are 73% Co d and 17% Cl p, and those at the bottom 79% Co d. In these runs r²SCAN+U's own gap is 3.24 eV, and these two states lie 3.32 eV apart in it. The electrons' permittivity ε∞, in the RPA on r²SCAN+U's orbitals, is 3.2 on the finest mesh. The quasiparticles' weights Z are 0.72 at the top and 0.72 at the bottom.", "Convergence: meshes of 16 and 32 k-points, with the screening and the empty bands cut off at 100 eV, put the two edge states 5.25 eV apart. Extrapolating the mesh changes that by +0.02 eV, and extrapolating the basis by −0.33 eV. These steps are numerical, and only their sum is G₀W₀'s gap. The basis's effect was found on a coarse mesh, with cutoffs of up to 400 eV, and carried to these states by a fit on their orbitals. The gap's numerical error is about ±0.12 eV, mostly from the basis.", "With spin–orbit coupling and the spins along c, the gap is 4.94 eV. The shifts are those of like states in self-consistent r²SCAN+U, at the edges' k-points and others near them in energy. That run has a U of 4 eV, starts from the collinear filling of the d orbitals, and tries no other."], "on_the_method": {"caveats": ["Its least direct gap is in the zone of its magnetic cell, which is larger than the crystal's primitive cell and folds its bands, so an indirect gap can appear direct.", "The gap's numerical error is about ±0.12 eV, mostly from the basis."], "uncertainty_of_the_calculation": {"band gap": "0.12 eV"}}}, "run_times": {"this_calculation": ["Our DFT code, r²SCAN+U+rVV10 single point with band energies (6 atoms, 392 k-points, bands at 2 k-points, spin-polarised): 10 s on 4 vCPUs (AMD EPYC)."]}}